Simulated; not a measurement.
{"formula": "MoFeGe", "space_group": "F-43m", "property": "Bader charges", "method": {"name": "r²SCAN, with Bader's analysis of the density", "program": "our DFT code", "known_error": "In our tests on over 100 crystals, our DFT code's and VASP's mean charges of an element differed by 0.01 e in the median, and by about 0.3 e at most, in perchlorates, where our DFT code's match a calculation with all the electrons."}, "notes": ["A Bader charge is not an oxidation state: in a salt it's usually smaller, and in an alloy it also counts how the atoms share the space.", "Our own script averages the atoms' charges, and gives any maximum of the density on a bond between two like atoms of a non-metal or metalloid to those atoms.", "The remaining notes are on the crystal's structure and ground state.", "r²SCAN puts the magnetic metals Cr, Fe and Co too low in energy beside many of their compounds, so one that has been made can seem unstable, most of all where that element is among its competing phases.", "In an intermetallic compound, boride, carbide or silicide of a transition metal, the gap in r²SCAN can be too wide as well as too narrow."], "values": {"mean_charges_e": {"Mo": 0.73, "Fe": -0.45, "Ge": -0.29}, "mean_basin_volumes_Å3": {"Mo": 15.0, "Fe": 12.3, "Ge": 16.2}}, "structure": {"cell": {"a": 5.581}, "sites": [["Mo", "4a", 0, 0, 0], ["Fe", "4c", 0.25, 0.25, 0.25], ["Ge", "4b", 0.5, 0.5, 0.5]], "relaxed_in": "r²SCAN", "starting_structure": "a calculated one from the Alexandria database"}, "ground_state": {"method": "r²SCAN", "program": "our DFT code", "energy_above_hull_meV_per_atom": 70, "magnetic_order": "none"}, "run_times": {"this_property": ["Our DFT code, r²SCAN single point with Bader charges (3 atoms, 17×17×17 k-mesh): 13 s on 4 vCPUs (AMD EPYC)."]}}